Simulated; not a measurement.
{"material": "amorphous Ge₁₄S₄₇Se₂₃Te₁₆", "family": "infrared chalcogenide glasses", "design": {"base": "S", "second": "Se", "second_percent": 23, "third": "Te", "third_percent": 16, "fourth": "Ge", "fourth_percent": 14}, "nominal_atomic_percent": {"Ge": 14.0, "S": 47.0, "Se": 23.0, "Te": 16.0}, "method": "One cell of this glass, which learned potentials quenched from the melt and DFT then relaxed. One cell's values scatter about the glass's. The melts were cooled under a load, which was chosen to bring six trial glasses near their measured densities. So fast a quench leaves more disorder than a real glass has, and the composition may really crystallise or unmix. VASP then calculated the cells in r²SCAN+rVV10 at one k-point, without spin. A cell counts as relaxed if no force is over 0.15 eV/Å. A learned potential proposes how the ions follow a strain or a field, and directions in which it slides are pinned. That can leave one cell's modulus a fifth too high. The moduli are Voigt's averages, an upper bound. Neighbours are counted within 0.4 Å of the sum of their covalent radii but not across four-membered rings, and their means are over the atoms. The mean bond length averages each kind of bond's median. The formation energy is from the elements' crystals and molecules, whose runs had their own cutoff and k-meshes, with no correction. The electrons' responses are plain r²SCAN's. The spectrum is of independent electrons on a finer mesh, with the empty bands raised by HSE06's shift. Tauc's line is fitted where α is 100,000 to 400,000 per cm. The index is at 1550 nm, from that spectrum alone. The index leaves out the defects' absorption, below the Tauc gap or under 0.25 eV in r²SCAN. A nearly gapless cell's index can be a fifth from the others'.", "check_against_measurements": {"summary": "Against measurements on chalcogenide films and glasses, this method's mean error, and its root-mean-square error in a change, were: density 3% low and 4% (32 cases, and 1 with no value); Young's modulus 14% low and 20% (32 cases); index 7% high and 11% (18 cases); dielectric constant κ 4% high and 24% (8 cases, and 2 with no value); Tauc gap 22% low and 29% (27 cases). Over amorphous materials of all sorts, they were 1% high and 2% for 50 bond lengths, and 1% high and 13% for 53 coordination numbers. Between like materials the Tauc gap did no better than predicting no change. There were too few cases to judge dielectric constant κ. No formation energy or thermal conductivity was compared.", "properties": {"density": {"bar": "met", "least_change_taken_as_resolved": "10%"}, "Young's modulus": {"bar": "missed, with an error in a change of 20%, against a bar of 13% and 44% for predicting no change", "least_change_taken_as_resolved": "22%"}, "refractive index": {"bar": "missed, with an error in a change of 11%, against a bar of 3.5% and 22% for predicting no change", "least_change_taken_as_resolved": "13%"}, "mean bond length": {"bar": "missed, with an error in a change of 2.7% among films, against a bar of 2% and 22% for predicting no change", "least_change_taken_as_resolved": "4%"}, "mean coordination number": {"bar": "missed, with an error in a change of 13% (15% among films), against a bar of 10% and 69% for predicting no change", "least_change_taken_as_resolved": "17%"}}, "failed": {"Tauc gap, between like materials": "an error in a change of 29%, against a bar of 9% and 24% for predicting no change"}}, "atoms_in_the_cell": {"Ge": 14, "S": 47, "Se": 23, "Te": 16}, "density_g_per_cm3": 3.586, "youngs_modulus_gpa": 12.864, "mean_coordination": 2.34, "mean_bond_length_angstrom": 2.326, "formation_energy_ev_per_atom": -0.048, "bulk_modulus_gpa": 11.938, "shear_modulus_gpa": 4.871, "failures": [], "structure_from_the_learned_potential": {"cubic_cell_side_angstrom": 14.221, "positions_angstrom": {"Ge": [[6.899, 4.162, 13.243], [11.457, 3.091, 1.766], [4.456, 1.749, 13.302], [4.574, 13.113, 13.57], [6.6, 5.986, 4.73], [4.762, 2.969, 4.744], [7.92, 11.605, 4.085], [0.71, 11.576, 4.665], [10.487, 0.073, 0.192], [12.862, 12.464, 13.049], [7.634, 12.165, 0.561], [9.561, 11.276, 7.352], [3.094, 5.984, 4.375], [6.214, 0.006, 5.322]], "S": [[5.012, 3.44, 10.614], [4.752, 0.918, 3.892], [11.428, 4.797, 12.178], [7.951, 5.503, 0.478], [11.243, 2.111, 14.003], [7.657, 7.396, 13.967], [14.175, 4.095, 10.788], [11.512, 5.269, 1.486], [8.086, 10.919, 12.95], [9.76, 2.508, 3.057], [10.896, 13.29, 12.454], [1.048, 11.966, 6.896], [4.912, 13.171, 9.436], [6.435, 4.01, 3.713], [5.484, 12.176, 1.155], [7.163, 7.598, 3.216], [11.703, 13.238, 1.741], [0.462, 13.602, 3.747], [1.755, 4.643, 9.815], [2.389, 8.998, 0.26], [9.046, 9.643, 8.752], [3.236, 12.386, 10.377], [8.246, 2.654, 12.311], [13.462, 13.527, 0.71], [5.519, 3.144, 0.436], [2.694, 3.765, 4.398], [11.228, 5.917, 8.306], [13.12, 14.014, 5.013], [8.156, 12.148, 11.304], [2.441, 10.665, 3.595], [11.982, 13.092, 8.713], [5.42, 12.261, 6.105], [12.145, 4.161, 7.72], [8.16, 13.79, 4.326], [3.806, 6.277, 2.262], [5.886, 0.28, 12.447], [0.23, 12.871, 11.534], [5.719, 11.219, 4.354], [4.722, 6.64, 5.742], [9.134, 10.29, 5.394], [3.059, 0.345, 0.122], [3.378, 2.801, 11.643], [8.583, 10.833, 2.101], [5.022, 2.702, 6.957], [11.822, 11.544, 7.383], [8.328, 0.066, 0.668], [6.734, 1.555, 6.87]], "Se": [[1.324, 7.368, 5.005], [0.448, 7.502, 8.132], [11.634, 9.574, 0.912], [0.595, 0.796, 11.809], [0.429, 2.391, 0.748], [6.166, 8.11, 8.838], [1.775, 14.014, 6.986], [5.71, 5.354, 11.511], [2.144, 3.955, 0.93], [8.381, 6.21, 6.236], [11.039, 6.897, 12.997], [8.589, 13.322, 8.093], [9.83, 7.923, 11.349], [3.902, 11.327, 12.181], [11.561, 7.22, 6.534], [1.937, 5.467, 13.36], [3.1, 8.153, 11.044], [5.563, 7.948, 14.063], [12.95, 10.076, 13.224], [14.077, 1.18, 6.438], [13.513, 2.511, 2.813], [12.863, 10.378, 4.588], [13.713, 7.499, 10.384]], "Te": [[13.381, 2.023, 9.996], [10.869, 3.308, 5.119], [11.357, 5.939, 3.981], [1.61, 10.972, 1.297], [0.489, 7.388, 14.078], [7.275, 5.86, 8.5], [13.202, 8.648, 2.732], [5.022, 8.343, 2.425], [3.715, 7.407, 8.667], [10.69, 0.593, 7.597], [11.353, 9.172, 9.645], [14.037, 5.522, 6.445], [1.035, 9.531, 10.528], [6.59, 11.412, 9.543], [9.573, 4.077, 10.897], [1.835, 3.793, 7.609]]}}, "structure_relaxed_by_dft": {"cubic_cell_side_angstrom": 14.351, "positions_angstrom": {"Ge": [[6.935, 4.191, 13.309], [11.55, 3.063, 1.764], [4.488, 1.759, 13.377], [4.659, 13.235, 13.755], [6.652, 6.063, 4.768], [4.838, 3.001, 4.813], [8.001, 11.736, 4.177], [0.684, 11.751, 4.676], [10.62, 0.07, 0.154], [12.997, 12.531, 13.144], [7.741, 12.314, 0.636], [9.66, 11.402, 7.49], [3.129, 5.992, 4.409], [6.273, 0.015, 5.4]], "S": [[5.043, 3.48, 10.725], [4.856, 0.952, 3.931], [11.498, 4.921, 12.051], [7.977, 5.568, 0.414], [11.348, 2.127, 14.093], [7.658, 7.457, 14.058], [14.319, 4.109, 10.869], [11.418, 5.244, 1.482], [8.147, 11.045, 13.148], [9.893, 2.421, 3.104], [11.016, 13.377, 12.555], [0.998, 12.095, 6.917], [4.983, 13.189, 9.566], [6.532, 4.043, 3.802], [5.592, 12.355, 1.241], [7.179, 7.655, 3.205], [11.826, 13.359, 1.716], [0.412, 13.764, 3.725], [1.761, 4.603, 9.852], [2.448, 8.947, 0.462], [9.155, 9.765, 8.898], [3.276, 12.589, 10.633], [8.32, 2.726, 12.366], [13.596, 13.58, 0.69], [5.547, 3.174, 0.389], [2.761, 3.766, 4.402], [11.428, 6.093, 8.331], [13.185, 14.149, 4.985], [8.217, 12.24, 11.481], [2.469, 10.822, 3.679], [12.169, 13.165, 8.777], [5.483, 12.38, 6.149], [12.326, 4.323, 7.827], [8.244, 13.933, 4.42], [3.874, 6.218, 2.286], [5.922, 0.264, 12.547], [0.226, 12.99, 11.618], [5.791, 11.356, 4.392], [4.753, 6.642, 5.793], [9.165, 10.406, 5.528], [3.133, 0.353, 0.136], [3.397, 2.818, 11.721], [8.706, 10.991, 2.183], [5.051, 2.709, 7.028], [11.931, 11.642, 7.433], [8.445, 0.084, 0.64], [6.755, 1.543, 6.989]], "Se": [[1.36, 7.387, 4.985], [0.546, 7.518, 8.205], [11.678, 9.672, 0.821], [0.568, 0.773, 11.961], [0.416, 2.366, 0.734], [6.252, 8.166, 8.958], [1.697, 14.141, 7.024], [5.726, 5.404, 11.634], [2.192, 3.867, 0.797], [8.428, 6.365, 6.287], [11.159, 6.937, 13.048], [8.769, 13.503, 8.204], [9.977, 8.166, 11.524], [3.931, 11.442, 12.371], [11.748, 7.302, 6.518], [1.92, 5.536, 13.468], [3.123, 8.149, 11.182], [5.548, 7.983, 14.144], [13.147, 10.148, 13.359], [14.084, 1.158, 6.468], [13.649, 2.575, 2.801], [12.97, 10.536, 4.615], [13.935, 7.669, 10.404]], "Te": [[13.417, 2.049, 10.228], [10.977, 3.325, 5.083], [11.383, 5.941, 3.954], [1.819, 11.05, 1.337], [0.517, 7.312, 0.164], [7.257, 5.891, 8.476], [13.155, 8.834, 2.723], [5.013, 8.318, 2.372], [3.707, 7.676, 8.741], [10.895, 0.54, 7.665], [11.519, 9.246, 9.696], [14.158, 5.525, 6.374], [1.112, 9.668, 10.843], [6.621, 11.453, 9.781], [9.524, 4.263, 10.938], [1.782, 3.805, 7.646]]}}, "run_times": ["melt and quench on a learned NEP in LAMMPS, and an anneal on PET-MAD-S 1.6, 6 runs (100 atoms): 852 to 1,096 s each on 4 vCPUs (AMD EPYC, Intel Xeon).", "r²SCAN+rVV10 relaxation in VASP, 6 runs (100 atoms): 532 to 2,038 s each on 16 vCPUs (AMD EPYC, Intel Xeon).", "r²SCAN response to a field in VASP, with no result, 2 runs: 116 to 121 s each on 16 vCPUs (AMD EPYC, Intel Xeon).", "r²SCAN+rVV10 elastic constants in VASP, 6 runs (100 atoms): 731 to 1,396 s each on 16 vCPUs (AMD EPYC).", "HSE06 levels in VASP, 4 runs (100 atoms): 176 to 1,462 s each on 16 vCPUs (AMD EPYC).", "r²SCAN optical spectrum in VASP, 4 runs (100 atoms): 635 to 1,355 s each on 16 vCPUs (AMD EPYC, Intel Xeon).", "r²SCAN response to a field in VASP, 2 runs (100 atoms): 1,551 to 2,762 s each on 16 vCPUs (Intel Xeon).", "r²SCAN+rVV10 force constants in VASP (100 atoms): 521 s on 16 vCPUs (Intel Xeon)."]}